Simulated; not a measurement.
{"formula": "VW4Mo3", "space_group": "Immm", "property": "optical response and colour of a metal", "method": {"name": "r²SCAN", "program": "dft", "known_error": "In our tests on 21 metals, its reflectance near 633 nm missed the measured one by 4 percentage points in the median, but by 19 to 28 in copper, TiN and AuAl₂, and in an earlier test by 38 in VN."}, "notes": ["The spectrum is that of independent particles, without local fields or spin–orbit coupling. The free electrons' damping isn't calculated, but taken as 0.1 eV. The transitions between bands are smeared by 0.1 eV, and their lifetimes, which would smooth peaks and dips, are left out.", "A reflectance is a flat surface's at normal incidence, and the colour is that of its mirror reflection in daylight. They and ε are means over polarisations. The film is free-standing and has that mean ε, and the sunlight is AM1.5G. The sphere is far smaller than the wavelength, and a value for a range is a mean over photon energy.", "The lowest plasmon is taken as the first energy at which ε₁ rises through zero with an ε₂ under 2, or under 5 if that zero is sharp. The strongest peak of energy loss can lie far higher. Over 8 eV ε₁ often grazes zero, so the plasmon can be many eV wide, and another zero could have counted. Its energy hasn't been tested against measurement."], "values": {"unscreened_plasma_energy_of_free_electrons_eV": 6.97, "least_unscreened_plasma_energy_over_polarisations_eV": 6.67, "polarisation_of_plasmon_and_onset": "none, as they are those of the mean ε", "lowest_plasmon_eV": 10.85, "interband_onset_eV": null, "reflectance_percent": {"450 nm": 56, "550 nm": 55, "633 nm": 60, "650 nm": 60}, "permittivity_at_633_nm": {"ε1": -1.3, "ε2": 28}, "interband_ε2": {"0.5 eV": 23, "0.75 eV": 24, "1 eV": 28, "1.25 eV": 32, "1.5 eV": 32, "2 eV": 26, "3 eV": 24, "5 eV": 24}, "plasmonic_quality_−ε1/ε2_at_633_nm": 0.05, "colour_CIELAB": {"L*": 80, "a*": 3, "b*": 1, "C*": 3}, "sunlight_absorbed_by_an_opaque_piece_percent": 36, "daylight_through_a_10_nm_film_percent": 17, "width_of_hyperbolic_range_eV": 0.0, "absorption_of_a_small_sphere_in_water_um2_per_um3": {"400 to 700 nm": 10, "700 to 1350 nm": 4.2}, "mean_interband_ε2_from_800_to_2500_nm": 28}, "structure": {"cell": {"a": 4.438, "b": 4.439, "c": 12.558}, "sites": [["V", "2a", 0, 0, 0], ["W", "4i", 0, 0, 0.2489], ["W", "4j", 0.5, 0, 0.3768], ["Mo", "2c", 0.5, 0.5, 0], ["Mo", "4j", 0.5, 0, 0.1236]], "relaxed_in": "r²SCAN", "starting_structure": "a calculated one from the Alexandria database"}, "ground_state": {"method": "r²SCAN", "program": "dft", "energy_above_hull_meV_per_atom": 6, "magnetic_order": "none"}, "notes_on_the_results": {"notes": ["The free electrons' plasma energy is 6.97 eV (7.1 along a, 7.1 along b and 6.7 along c). The mean ε₁ first rises through zero at 2.09 eV, but with an ε₂ of 25 that is too damped to count as a plasmon. The lowest zero that is sharp, or has little loss, is the plasmon at 10.85 eV.", "Up to 8 eV, the mean ε₂ of the transitions between bands has local peaks of 32 at 1.4 eV and 24 at 4.8 eV. It is already over 1 at 0.3 eV, the lowest energy that is looked at, so no onset is given. A clear window, in which it stays under 1 just above the plasmon, is looked for only where the plasmon lies under 5 eV.", "The absorption of a small sphere of it in water has no strong, clear peak between 0.5 and 5 eV, but rises to 22 μm² per μm³ by 5 eV. The sphere's plasmon needs ε₁ near −3.5 and a small ε₂.", "From 2.99 eV to 3.28 eV, ε₁ is negative for one polarisation and positive for another, and that is the widest of several such stretches. But to count as hyperbolic it has to be larger in size than ε₂ in both, and no such range is 0.05 eV wide. Within that stretch it comes nearest at 3.07 eV, where ε is −0.32 + 23i along a, −0.62 + 23i along b and 0.60 + 23i along c."]}, "run_times": {"this_property": ["r²SCAN single point with independent-particle optics (8 atoms, 480 k-points, 240-point k-mesh for the optics, 136 bands, k·p interpolation between the k-points): 1.9 min on 4 vCPUs (AMD EPYC)."]}}